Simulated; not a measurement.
{"material": "amorphous Si₆₄Y₃₆ oxynitride with 40% N", "family": "silicate, aluminate and oxynitride glasses", "design": {"Al": 0, "Mg": 0, "Sr": 0, "La": 0, "Y": 36, "Sc": 0, "Ta": 0, "Ti": 0, "nitrogen": 40}, "nominal_atomic_percent": {"Si": 25.43, "Y": 14.3, "O": 36.16, "N": 24.11}, "method": "A learned potential (a NEP fitted to r²SCAN) cooled 16 melts of about 401 atoms from 4032 K at 7 K/ps in LAMMPS. Anions were kept from pairing in the melts, and any percentage of N in the name is of the anions. The densities and neighbours are the potential's, at 300 K, over the 16 that stayed amorphous. The mean coordination counts the anions around a cation, which lie within 2.1 Å of Si and 3 Å of Y, or 0.1 Å more for nitrogen. The neighbours are counted in the same way. The rest are means over small cells, which the potential quenched faster. r²SCAN in the DFT code relaxed the atoms without spin, in a cell whose volume the potential had set, and HSE06 was run on the result. A gap lies between a cell's highest filled and lowest empty levels at Γ, so tail and defect states count. The formation energy is from the elements' crystals and O₂ and N₂ molecules, with no correction. The quench is many orders of magnitude faster than any real melt's, and the glass has no hydrogen or pores, so a deposited film may be denser or lighter. This composition may crystallise, unmix or lose nitrogen when it is really melted.", "check_against_measurements": {"summary": "This method's density was compared with 56 measurements on bulk silicate, aluminate and oxynitride glasses, of which 23 were new after the potential's last refit. It was 4% low on average and 11% low at worst, in the only glass with Ta, and a change between two glasses was off by 3.7% (root mean square). Only one glass had Ti, and every one with nitrogen also had Mg, Sr, Sc, Y or La. The number density is the same quantity over the known mean mass, so it has the same errors. No deposited film was compared, and nor was any gap, formation energy or coordination number.", "properties": {"density": {"bar": "met", "least_change_taken_as_resolved": "8%"}, "number density": {"bar": "met", "least_change_taken_as_resolved": "8%"}}}, "density_g_per_cm3": {"mean": 3.731, "standard_error": 0.011}, "atoms_per_nm3": {"mean": 77.414, "standard_error": 0.23}, "mean_coordination": {"mean": 4.907, "standard_error": 0.012}, "formation_energy_ev_per_atom": {"mean": -2.433, "standard_error": 0.008}, "r2scan_gap_ev": {"mean": 3.579, "standard_error": 0.041}, "hse06_gap_ev": {"mean": 4.444, "standard_error": 0.046}, "each_glass_density_g_per_cm3": [3.766, 3.8, 3.638, 3.752, 3.7, 3.748, 3.767, 3.696, 3.755, 3.77, 3.741, 3.731, 3.644, 3.758, 3.733, 3.698], "neighbours": {"Si": {"O": {"number": 1.828, "distance_angstrom": 1.658}, "N": {"number": 2.173, "distance_angstrom": 1.727}}, "Y": {"O": {"number": 4.398, "distance_angstrom": 2.376}, "N": {"number": 2.119, "distance_angstrom": 2.505}}}, "small_cells": {"asked": 6, "relaxed": 6, "with_hse06": 6, "whose_relaxation_ended_early": 0, "with_crystalline_order": 0}, "run_times": ["a learned potential's quench at 7 K/ps in LAMMPS, 4 melts to a run, 4 runs (400 to 403 atoms): 4,928 to 5,048 s each on 4 vCPUs (AMD EPYC).", "a learned potential's quench of 6 small cells in LAMMPS (78 atoms): 287 s on 4 vCPUs (AMD EPYC).", "r²SCAN relaxation, 6 runs (78 to 83 atoms): 33 to 66 s each on 16 vCPUs (AMD EPYC).", "r²SCAN single point, 6 runs (78 to 83 atoms): 8 to 13 s each on 16 vCPUs (AMD EPYC, Intel Xeon).", "HSE06 single point, 6 runs (78 to 83 atoms): 14 to 24 s each on 16 vCPUs (AMD EPYC, Intel Xeon)."]}